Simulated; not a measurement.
{"subject": "A step of wet etching: the Ge–Ge bond of Ge(GeH₃)₂(OH)–GeH₃, attacked in water by OH⁻ with N(CH₃)₄⁺, with 3 further water molecules", "context": "The cluster is a free molecule that stands for one site of germanium, with no lattice to hold it. The etchant is met in concentrated TMAH. Clusters and etchants are crossed systematically, so this needn't be a workable etch, and one step's rate isn't a film's etch rate.", "cluster_smiles": "[OH][Ge:1]([GeH3])([GeH3])[GeH3:2]", "etchant_smiles": "[OH-:3].C[N+](C)(C)C", "numbered_atoms": "1 is the centre, 2 leaves it, and 3 or an atom like it attacks. Protons on N, O, S and halogens are free to move, so the names are of the starting forms.", "total_charge": 0, "method": {"search": "A learned potential (OrbMol-v2), with a correction for the solvent that we fitted to DFT, searched at random for the complexes, intermediates and saddles, with protons passing directly or by way of the other molecules. It kept only paths on which the named etchant breaks the named bond, though a water may bind the centre too, and which leave the cluster's other bonds whole. So an attack by another of the molecules, on another bond or on a capping group may be faster. Most of that search ran on a quicker network that we taught to copy the potential, which then refined the lowest. All structures are closed shells, so no path by way of radicals, or of the solid's own electrons and holes, was searched.", "structures_and_vibrations": "B3LYP-D4 in PySCF, in a C-PCM continuum of water with SMD's radii (but at least 2 Å for metals), then converged the lowest candidates, followed each saddle downhill to both its ends by relaxations in short steps, and gave the vibrations, by differences of its forces. Its basis is def2-SVP on H to F, and def2-TZVP on heavier atoms without the main groups' f functions, with diffuse functions on N, chalcogens and halogens. Every structure, vibration and energy here is from DFT or beyond. ", "energies": "Final energies are single points by PySCF, in the def2-TZVPD basis with density fitting, in SMD's continuum of water at 25 °C, with SMD18's radii for Br and I and at least 2 Å for each metal. Elements past Kr have def2's scalar-relativistic core potentials, and there is no other relativity, no spin–orbit coupling and no counterpoise correction. The second continuum is C-PCM, with 1.2 times the van der Waals radii (1.32 Å for H, and at least 2.4 Å for metals) and no surface tensions. The values in a vacuum are on the same structures. There most ions with two or more negative charges don't bind their last electrons, which only the basis holds in. CCSD(T) is a composite estimate of its basis limit in a vacuum, with ωB97M-V's solvation energy added: Hartree–Fock in quadruple zeta, MP2's correlation extrapolated from triple and quadruple zeta (both by PySCF), and Psi4's DLPNO-CCSD(T) less its local MP2 in triple zeta, with its normal cut-offs, but for a tight one on pairs and looser ones on triples. The bases are jun-cc-pV(n+d)Z for H, B to F and Al to Cl, cc-pwCVnZ for the d block, and aug-cc-pwCVnZ less its highest diffuse shell for the heavier p block, with core potentials from Cu on. The d block's outer cores and the heavier p block's d shells are correlated, and other cores are frozen. On 14 small reactions of ours, the local approximation was 0.014 eV (0.6% of their mean size) from canonical CCSD(T) on average, and at most 0.04 eV (3%), and bound every complex a little too weakly.", "charges_and_bond_orders": "Charges, Wiberg's bond orders (both in intrinsic atomic orbitals) and frontier levels are ωB97M-V's in SMD. Atoms are numbered by their lines in that point's own structure, and angles are in degrees.", "free_energies": "A free energy adds to each method's energy the zero-point and thermal terms of a rigid rotor and harmonic oscillator, with Grimme's free-rotor entropy for soft modes, at 1 mol/L. Each state is the lowest arrangement that was found for it, with no symmetry number or entropy of conformers, so values are for one bond. Changes of conformer and of hydrogen bonds, the moves of protons away from an intermediate's centre or within the reactants' and products' complexes, and a metal's uptake of water are all taken to be fast.", "barriers_and_rates": "The barrier is the largest rise in free energy along the path, from the separate reactants, their complex, or any intermediate that is reached before that rise's top. B3LYP-D4, with estimated thermal terms, judges which minima off the path are so reached. But where such a minimum seemed deep enough to raise the barrier, and its way in lay within about 30 kJ/mol of that top, ωB97M-V at 25 °C settles it for all methods. Every method's barrier is along the path that is lowest by ωB97M-V, which needn't be its own lowest. Rates are Eyring's, with no tunnelling or recrossing. The continuum is that of pure water at 25 °C at every temperature, which is a rough stand-in for a hot or concentrated bath, and its own entropy is counted in the energy. Bringing molecules together costs a gas's entropy here, so a barrier from the separate reactants probably grows too fast with temperature, by roughly 15 kJ/mol in 100 K, and these rates give no reliable activation energy."}, "known_errors": "These calculations missed their check against measurements, in every method. On 31 measured rates of molecules in water, ωB97M-V's barriers are 13 kJ/mol (17%) off on average, which is over a hundredfold in rate. It orders 49 of 53 clearly different pairs of molecules' rates rightly, but its differences are about as far off as the measured ones are large. Against 19 etch rates of Si, Ge and their compounds, each taken as one site's barrier, it's 27 kJ/mol (30%) off, and orders only 16 of 21 clear pairs rightly, so it doesn't predict selectivities. Its 22 activation energies are 30 kJ/mol (51%) too low on average. No molecule tested an oxidation, fluoride's attack on Si, or any bond of Si or Ge but Si–O, and nothing tested HfO₂, ZrO₂, a low-k film or any III–V compound but AlN. For bonds of Ge, ωB97M-V rightly makes SiGe slower than Si in TMAH, but with a barrier 40 kJ/mol (46%) too high. That of Ge in H₂O₂ is 57 (83%) too high, which wrongly makes it slower than Si there, though it really etches far faster. Water's own path also runs in such a bath, so a barrier above water's doesn't mean that this etchant slows the step. In our own tests, three new searches in place of the one, with an earlier and less thorough way of following them up, moved 102 barriers by 4 kJ/mol (6%) on average, 13 of them by over 10, and by at most 26. Converging and vibrating the structures again in a triple-zeta basis on every atom moved 21 smaller cases' barriers by 1.2 kJ/mol (1.4%) on average, and by at most 4. The forces leave out the grid's response. Adding it, on a finer grid, moved 34 structures' free energies by 0.3 kJ/mol on average (0.4% of a typical barrier), and by at most 3.", "separate_reactants": {"about": "The zero of every level is the cluster alone at 1 mol/L, and the etchant together with its waters at 1 mol/L, each in the continuum. That leaves out the coming together of C₄H₁₂N⁺ and OH⁻ from a dilute bath, whose free energy is +6 kJ/mol by ωB97M-V at 1 mol/L, from three waters round each.", "cluster": {"centre": "Ge2", "centre's_charge": 0.46, "centre's_neighbours": [{"atoms": "Ge2–Ge5", "group": "GeH₃, which leaves", "length_ang": 2.448, "bond_order": 0.95, "charge": 0.26}, {"atoms": "Ge2–O1", "group": "OH", "length_ang": 1.853, "bond_order": 0.73, "charge": -0.89, "hydrogen_bonds_accepted": 0, "angle_from_the_leaving_atom": 108}, {"atoms": "Ge2–Ge3", "group": "GeH₃", "length_ang": 2.44, "bond_order": 0.97, "charge": 0.28, "angle_from_the_leaving_atom": 113}, {"atoms": "Ge2–Ge4", "group": "GeH₃", "length_ang": 2.448, "bond_order": 0.95, "charge": 0.26, "angle_from_the_leaving_atom": 112}], "highest_filled_eV": -8.948, "lowest_empty_eV": 0.971}, "etchant_with_its_waters": {"molecules": "C₄H₁₂N⁺ + OH⁻ + 3 H₂O", "highest_filled_eV": -9.823}}, "mechanism": "direct: no adduct of the new group was found to lie on the path", "lowest_path_found": [{"point": "the reactants' complex", "molecules": "Ge₄H₉O⁻ + C₄H₁₂N⁺ + 4 H₂O", "free_energy_at_25_C_kJ_per_mol": {"ωB97M-V": 2.4, "PBE0-D3(BJ)": -2.1, "r²SCAN-D4": -3.1, "LC-ωPBE-D3(BJ)": 1.6, "ωB97M-V in C-PCM": 1.7}, "energy_without_thermal_terms_by_ωB97M-V_kJ_per_mol": -66.0, "centre": "Ge2", "centre's_charge": 0.47, "centre's_neighbours": [{"atoms": "Ge2–Ge5", "group": "GeH₃, which leaves", "length_ang": 2.454, "bond_order": 0.94, "charge": 0.22}, {"atoms": "Ge2–O1", "group": "O", "length_ang": 1.786, "bond_order": 0.87, "charge": -0.95, "hydrogen_bonds_accepted": 3, "angle_from_the_leaving_atom": 110}, {"atoms": "Ge2–Ge3", "group": "GeH₃", "length_ang": 2.459, "bond_order": 0.94, "charge": 0.22, "angle_from_the_leaving_atom": 109}, {"atoms": "Ge2–Ge4", "group": "GeH₃", "length_ang": 2.456, "bond_order": 0.94, "charge": 0.22, "angle_from_the_leaving_atom": 109}]}, {"point": "held point 1", "what": "No lower saddle was found for this part, in which Ge2–O13 forms and Ge2–Ge5 breaks. In its place this is the structure relaxed with Ge2–Ge5 held apart, from which DFT falls to the bonded side when it's let go.", "force_left_on_that_bond_eV_per_ang": 0.06, "free_energy_at_25_C_kJ_per_mol": {"ωB97M-V": 65.8, "PBE0-D3(BJ)": 73.1, "r²SCAN-D4": 74.1, "LC-ωPBE-D3(BJ)": 82.1, "ωB97M-V in C-PCM": 76.4}, "energy_without_thermal_terms_by_ωB97M-V_kJ_per_mol": 2.4, "centre": "Ge2", "centre's_charge": 0.91, "centre's_neighbours": [{"atoms": "Ge2–Ge5", "group": "GeH₃, which leaves", "length_ang": 3.998, "bond_order": 0, "charge": -0.42}, {"atoms": "Ge2–O1", "group": "OH", "length_ang": 1.827, "bond_order": 0.73, "charge": -0.85, "hydrogen_bonds_accepted": 1, "angle_from_the_leaving_atom": 59}, {"atoms": "Ge2–Ge3", "group": "GeH₃", "length_ang": 2.451, "bond_order": 0.93, "charge": 0.25, "angle_from_the_leaving_atom": 79}, {"atoms": "Ge2–Ge4", "group": "GeH₃", "length_ang": 2.454, "bond_order": 0.92, "charge": 0.25, "angle_from_the_leaving_atom": 87}, {"atoms": "Ge2–O13", "group": "OH", "length_ang": 1.851, "bond_order": 0.69, "charge": -0.8, "hydrogen_bonds_accepted": 2, "angle_from_the_leaving_atom": 154}]}, {"point": "intermediate 1", "what": "an intermediate with the bond broken and a new group on the centre", "molecules": "Ge₃H₈O₂ + C₄H₁₂N⁺ + GeH₃⁻ + 3 H₂O", "free_energy_at_25_C_kJ_per_mol": {"ωB97M-V": 44.1, "PBE0-D3(BJ)": 50.5, "r²SCAN-D4": 49.0, "LC-ωPBE-D3(BJ)": 59.7, "ωB97M-V in C-PCM": 34.6}, "energy_without_thermal_terms_by_ωB97M-V_kJ_per_mol": -20.9, "centre": "Ge2", "centre's_charge": 0.88, "centre's_neighbours": [{"atoms": "Ge2–Ge5", "group": "GeH₃, which leaves", "length_ang": 4.367, "bond_order": 0, "charge": -0.4}, {"atoms": "Ge2–O1", "group": "OH", "length_ang": 1.832, "bond_order": 0.74, "charge": -0.86, "hydrogen_bonds_accepted": 1, "angle_from_the_leaving_atom": 101}, {"atoms": "Ge2–Ge3", "group": "GeH₃", "length_ang": 2.443, "bond_order": 0.95, "charge": 0.27, "angle_from_the_leaving_atom": 68}, {"atoms": "Ge2–Ge4", "group": "GeH₃", "length_ang": 2.443, "bond_order": 0.94, "charge": 0.26, "angle_from_the_leaving_atom": 142}, {"atoms": "Ge2–O6", "group": "OH", "length_ang": 1.829, "bond_order": 0.73, "charge": -0.83, "hydrogen_bonds_accepted": 1, "angle_from_the_leaving_atom": 45}]}, {"point": "saddle 1", "what": "Between the two ends of its descents, H25 moves from O6 to Ge5.", "unstable_mode_per_cm": "1393i", "that_mode_mostly_changes": ["O6–H25", "Ge5–H25"], "free_energy_at_25_C_kJ_per_mol": {"ωB97M-V": 73.4, "PBE0-D3(BJ)": 74.2, "r²SCAN-D4": 63.4, "LC-ωPBE-D3(BJ)": 80.8, "ωB97M-V in C-PCM": 71.5}, "energy_without_thermal_terms_by_ωB97M-V_kJ_per_mol": 16.9, "centre": "Ge2", "centre's_charge": 0.89, "centre's_neighbours": [{"atoms": "Ge2–Ge5", "group": "GeH₄, which leaves", "length_ang": 4.232, "bond_order": 0, "charge": -0.07}, {"atoms": "Ge2–O1", "group": "OH", "length_ang": 1.859, "bond_order": 0.69, "charge": -0.86, "hydrogen_bonds_accepted": 1, "angle_from_the_leaving_atom": 123}, {"atoms": "Ge2–Ge3", "group": "GeH₃", "length_ang": 2.451, "bond_order": 0.93, "charge": 0.24, "angle_from_the_leaving_atom": 71}, {"atoms": "Ge2–Ge4", "group": "GeH₃", "length_ang": 2.452, "bond_order": 0.93, "charge": 0.24, "angle_from_the_leaving_atom": 132}, {"atoms": "Ge2–O6", "group": "O", "length_ang": 1.784, "bond_order": 0.85, "charge": -0.91, "hydrogen_bonds_accepted": 3, "angle_from_the_leaving_atom": 40}], "other_changing_bonds": [{"atoms": "Ge5–H25", "length_ang": 1.783, "bond_order": 0.62}, {"atoms": "O6–H25", "length_ang": 1.315, "bond_order": 0.32}]}, {"point": "the products' complex", "molecules": "Ge₃H₇O₂⁻ + C₄H₁₂N⁺ + GeH₄ + 3 H₂O", "free_energy_at_25_C_kJ_per_mol": {"ωB97M-V": 7.4, "PBE0-D3(BJ)": 20.6, "r²SCAN-D4": 10.7, "LC-ωPBE-D3(BJ)": 9.1, "ωB97M-V in C-PCM": 6.9}, "energy_without_thermal_terms_by_ωB97M-V_kJ_per_mol": -49.1, "centre": "Ge2", "centre's_charge": 0.9, "centre's_neighbours": [{"atoms": "Ge2–Ge5", "group": "GeH₄, which leaves", "length_ang": 4.664, "bond_order": 0, "charge": 0.38}, {"atoms": "Ge2–O1", "group": "OH", "length_ang": 1.873, "bond_order": 0.66, "charge": -0.87, "hydrogen_bonds_accepted": 1}, {"atoms": "Ge2–Ge3", "group": "GeH₃", "length_ang": 2.456, "bond_order": 0.92, "charge": 0.21}, {"atoms": "Ge2–Ge4", "group": "GeH₃", "length_ang": 2.455, "bond_order": 0.92, "charge": 0.21}, {"atoms": "Ge2–O6", "group": "O", "length_ang": 1.756, "bond_order": 0.95, "charge": -1.01, "hydrogen_bonds_accepted": 2}], "imaginary_modes_counted_as_real_per_cm": ["18i"]}], "barrier": {"at_25_C_kJ_per_mol": {"ωB97M-V": 73.4, "PBE0-D3(BJ)": 76.3, "r²SCAN-D4": 77.2, "LC-ωPBE-D3(BJ)": 82.1, "ωB97M-V in C-PCM": 76.4}, "range_over_the_methods_kJ_per_mol": 8.7, "that_range_as_percent_of_ωB97M-V's_barrier": 12, "by_ωB97M-V_it_runs": "from the separate reactants to saddle 1", "its_parts_by_ωB97M-V_kJ_per_mol": {"energy_in_a_vacuum": -25.8, "the_continuum": 42.7, "zero_point_energy": -2.9, "thermal_enthalpy": -0.7, "minus_T_times_entropy": 60.1}, "the_same_rise_by_the_structures'_B3LYP-D4_kJ_per_mol": 81.6}, "rates": [{"celsius": 25, "barrier_by_ωB97M-V_kJ_per_mol": 73.4, "log10_of_the_rate_per_second_with_1_mol_per_L_of_etchant_with_its_parts_together": {"ωB97M-V": -0.1, "PBE0-D3(BJ)": -0.6, "r²SCAN-D4": -0.7, "LC-ωPBE-D3(BJ)": -1.6, "ωB97M-V in C-PCM": -0.6}}, {"celsius": 80, "barrier_by_ωB97M-V_kJ_per_mol": 84.7, "log10_of_the_rate_per_second_with_1_mol_per_L_of_etchant_with_its_parts_together": {"ωB97M-V": 0.3, "PBE0-D3(BJ)": 0.2, "r²SCAN-D4": 0.4, "LC-ωPBE-D3(BJ)": -0.8, "ωB97M-V in C-PCM": 0.0}}], "net_reaction": {"about": "That bond's reaction with the neutral reagent, between separate molecules in the continuum with no explicit water, each at 1 mol/L but for water, which is pure. Against eight measured equilibria, ωB97M-V's net reactions are 28 kJ/mol (109%) too favourable for the four in which HF replaces a borate's OH, and 6 (47%) off on average for the rest.", "smiles": "O + [OH][Ge]([GeH3])([GeH3])[GeH3] >> [GeH4] + [OH][Ge]([OH])([GeH3])[GeH3]", "free_energy_at_25_C_kJ_per_mol": {"ωB97M-V": -13.0, "PBE0-D3(BJ)": 0.5, "r²SCAN-D4": -11.3, "LC-ωPBE-D3(BJ)": -7.6, "CCSD(T)": -5.7, "ωB97M-V in C-PCM": -12.5}, "energy_without_thermal_terms_by_ωB97M-V_kJ_per_mol": 6.0}, "other_saddles_or_held_points": {"about": "These are the structures' own B3LYP-D4 energies, with no thermal terms, above the reactants' complex. None is on the paths above.", "list": [{"between": ["intermediate 1", "an adduct"], "is_a_saddle": false, "energy_kJ_per_mol": 74.2, "changing_bonds_ang": ["Ge–Ge 4.00"]}]}, "starts_in_the_search": 9004, "series": ["Ge–GeH₃, with OH or GeH₃ on the centre, in which what changes is the number of GeH₃ groups on the centre", "Ge(OH)–GeH₃, with SiH₃ or GeH₃ on the centre, in which what changes is the number of GeH₃ groups on the centre", "M(OH) with three M′H₃ groups, one of which leaves, in which what changes is the elements M and M′", "Ge(GeH₃)₂(OH)–GeH₃ with each etchant"], "structures_ang": {"the separate cluster": ["O 1.808 0.984 -0.810", "Ge 0.306 0.133 -0.140", "Ge 0.783 -2.222 -0.567", "Ge 0.159 0.662 2.246", "Ge -1.631 0.958 -1.389", "H 1.740 1.945 -0.694", "H 2.061 -2.662 0.175", "H -0.398 -3.080 -0.070", "H 0.976 -2.472 -2.077", "H 1.419 0.174 2.992", "H 0.029 2.186 2.452", "H -1.077 -0.023 2.864", "H -1.779 2.484 -1.209", "H -2.918 0.277 -0.878", "H -1.479 0.656 -2.895"], "the reactants' complex": ["O -0.884 1.055 -0.592", "Ge 0.678 1.917 -0.677", "Ge 2.498 0.397 -1.327", "Ge 0.537 3.703 -2.357", "Ge 1.202 2.891 1.513", "O -1.045 -0.939 -2.250", "C 0.516 -3.521 2.643", "N 0.196 -2.506 1.589", "C -1.288 -2.452 1.378", "C 0.868 -2.889 0.305", "C 0.686 -1.158 2.024", "O -2.843 2.365 -1.721", "O -2.404 0.776 -3.994", "O -2.077 1.180 1.739", "H -0.953 -0.177 -1.578", "H 3.070 -0.398 -0.134", "H 3.667 1.207 -1.939", "H 2.044 -0.628 -2.393", "H 1.849 4.520 -2.420", "H -0.611 4.691 -2.040", "H 0.276 3.133 -3.770", "H 2.573 3.609 1.476", "H 0.146 3.934 1.945", "H 1.273 1.816 2.620", "H -0.133 -1.149 -2.502", "H 0.018 -3.226 3.574", "H 1.603 -3.545 2.783", "H 0.152 -4.499 2.307", "H -1.629 -3.445 1.060", "H -1.502 -1.708 0.603", "H -1.764 -2.167 2.323", "H 0.619 -2.140 -0.454", "H 1.950 -2.916 0.473", "H 0.501 -3.877 0.003", "H 0.443 -0.434 1.242", "H 0.184 -0.890 2.961", "H 1.771 -1.211 2.171", "H -2.569 3.292 -1.782", "H -2.069 1.894 -1.260", "H -2.621 1.433 -3.295", "H -1.896 0.097 -3.494", "H -1.445 0.850 2.392", "H -1.589 1.116 0.856"], "held point 1": ["O 0.820 2.881 -1.550", "Ge 0.273 1.352 -0.711", "Ge -0.985 1.988 1.294", "Ge 2.123 -0.260 -0.715", "Ge 2.812 3.898 1.038", "O 0.330 0.090 -4.334", "C -0.331 -1.600 2.400", "N -0.882 -2.717 1.566", "C 0.235 -3.622 1.142", "C -1.879 -3.494 2.372", "C -1.555 -2.151 0.352", "O -2.861 2.909 -2.044", "O -0.948 0.861 -2.012", "O 2.069 2.293 -3.969", "H 1.436 3.345 -0.921", "H -2.208 1.068 1.456", "H -0.091 1.882 2.542", "H -1.458 3.443 1.114", "H 2.610 -0.500 0.724", "H 3.275 0.314 -1.560", "H 1.649 -1.592 -1.324", "H 4.233 4.636 1.084", "H 2.214 4.691 2.294", "H 3.295 2.643 1.909", "H -0.185 0.348 -3.532", "H -1.162 -0.965 2.725", "H 0.183 -2.034 3.266", "H 0.371 -1.023 1.789", "H 0.708 -4.035 2.041", "H -0.184 -4.427 0.526", "H 0.957 -3.034 0.564", "H -2.264 -4.314 1.754", "H -2.693 -2.819 2.662", "H -1.375 -3.890 3.261", "H -0.805 -1.617 -0.243", "H -1.980 -2.979 -0.228", "H -2.344 -1.464 0.677", "H -2.200 2.182 -2.078", "H -2.669 3.360 -1.208", "H -0.286 0.199 -5.073", "H -1.458 0.083 -1.732", "H 1.681 2.562 -3.104", "H 1.528 1.512 -4.215"], "intermediate 1": ["O 0.327 2.059 3.037", "Ge -0.367 1.518 1.431", "Ge 0.019 3.407 -0.070", "Ge -2.596 0.575 1.758", "Ge 3.262 0.985 -0.941", "O 0.659 0.078 0.962", "C -1.504 -2.150 -3.400", "N -0.799 -1.514 -2.241", "C 0.651 -1.896 -2.263", "C -0.921 -0.023 -2.338", "C -1.420 -1.983 -0.958", "O 3.082 2.064 2.513", "O -0.214 -0.028 4.771", "O 0.731 -1.790 2.895", "H 0.132 1.379 3.729", "H 1.414 4.005 0.182", "H -1.053 4.479 0.213", "H -0.099 2.951 -1.533", "H -3.360 1.413 2.801", "H -2.478 -0.878 2.253", "H -3.367 0.597 0.426", "H 4.132 -0.190 -1.588", "H 4.392 2.104 -1.102", "H 2.504 1.360 -2.296", "H 1.506 0.352 0.514", "H -1.405 -3.239 -3.313", "H -2.560 -1.858 -3.366", "H -1.038 -1.796 -4.327", "H 0.724 -2.987 -2.190", "H 1.088 -1.544 -3.205", "H 1.150 -1.419 -1.412", "H -0.387 0.424 -1.495", "H -0.474 0.301 -3.285", "H -1.984 0.243 -2.303", "H -1.323 -3.074 -0.905", "H -0.892 -1.507 -0.125", "H -2.476 -1.692 -0.957", "H 2.130 2.077 2.764", "H 3.077 1.693 1.606", "H 0.074 -0.737 4.142", "H -1.174 -0.135 4.845", "H 0.737 -1.147 2.136", "H 0.099 -2.478 2.636"], "saddle 1": ["O 0.062 2.124 3.257", "Ge -0.081 1.569 1.489", "Ge 0.907 3.332 0.102", "Ge -2.495 1.170 1.325", "Ge 3.188 -0.043 -0.661", "O 0.871 0.064 1.391", "C -2.131 -1.257 -3.111", "N -0.810 -1.088 -2.424", "C 0.279 -1.654 -3.284", "C -0.552 0.370 -2.188", "C -0.832 -1.811 -1.110", "O -0.466 -1.940 2.516", "O -0.464 -0.198 4.765", "O 2.434 -0.334 3.594", "H 0.974 2.378 3.472", "H 2.416 3.461 0.391", "H 0.226 4.677 0.431", "H 0.708 3.038 -1.396", "H -3.214 1.873 2.494", "H -2.817 -0.336 1.376", "H -3.042 1.737 0.000", "H 3.096 0.876 -1.932", "H 3.496 -1.433 -1.329", "H 4.615 0.345 -0.124", "H 1.838 0.036 0.501", "H -2.299 -2.327 -3.283", "H -2.914 -0.846 -2.463", "H -2.099 -0.717 -4.064", "H 0.081 -2.721 -3.439", "H 0.279 -1.121 -4.242", "H 1.237 -1.514 -2.769", "H 0.401 0.473 -1.660", "H -0.510 0.878 -3.158", "H -1.367 0.774 -1.579", "H -1.044 -2.869 -1.300", "H 0.146 -1.693 -0.633", "H -1.614 -1.368 -0.483", "H 0.035 -1.224 2.025", "H -1.347 -1.939 2.113", "H -0.310 0.653 4.297", "H -0.534 -0.855 4.038", "H 1.903 -0.164 2.772", "H 1.750 -0.376 4.283"], "the products' complex": ["O -1.831 -2.894 2.368", "Ge -1.090 -1.841 1.009", "Ge -2.587 -2.111 -0.920", "Ge 1.159 -2.819 0.903", "Ge 1.197 -1.787 -3.056", "O -1.077 -0.182 1.583", "C -0.353 1.699 -1.617", "N 0.776 2.320 -0.851", "C 1.429 3.375 -1.691", "C 0.247 2.938 0.409", "C 1.782 1.264 -0.503", "O -0.362 -2.135 4.643", "O -3.112 1.270 0.845", "O 0.738 0.141 3.387", "H -2.779 -2.711 2.470", "H -2.511 -0.895 -1.864", "H -4.047 -2.253 -0.433", "H -2.229 -3.375 -1.730", "H 2.221 -1.729 0.657", "H 1.269 -3.858 -0.233", "H 1.496 -3.527 2.233", "H 2.678 -1.733 -2.644", "H 0.861 -3.196 -3.577", "H 0.937 -0.755 -4.169", "H 0.317 -1.462 -1.844", "H 0.050 1.261 -2.536", "H -0.810 0.922 -0.995", "H -1.085 2.481 -1.852", "H 1.805 2.905 -2.608", "H 0.682 4.140 -1.932", "H 2.255 3.814 -1.119", "H 1.084 3.398 0.947", "H -0.212 2.149 1.014", "H -0.497 3.696 0.138", "H 2.170 0.833 -1.432", "H 2.591 1.731 0.070", "H 1.284 0.493 0.095", "H -0.922 -2.451 3.898", "H 0.084 -1.341 4.270", "H -2.914 1.546 -0.061", "H -2.315 0.704 1.119", "H 0.037 0.042 2.647", "H 1.582 -0.064 2.960"]}, "run_times": ["search by a learned potential (OrbMol-v2) plus a model of solvation (43 atoms): 1,847 s on 32 vCPUs (AMD EPYC).", "convergence of saddles, with the descents to their ends, by B3LYP-D4 in C-PCM water, in PySCF, 2 runs (43 atoms): 2,666 to 6,223 s each on 16 vCPUs (AMD EPYC, Intel Xeon).", "relaxation of the lowest candidates by B3LYP-D4 in C-PCM water, in PySCF, 3 runs (43 atoms): 2,120 to 2,609 s each on 16 vCPUs (AMD EPYC, Intel Xeon).", "vibrations by B3LYP-D4 in C-PCM water, in PySCF, 10 runs (43 atoms): 1,895 to 3,132 s each on 32 vCPUs (AMD EPYC, Intel Xeon).", "search by a learned potential (OrbMol-v2) plus a model of solvation, 3 runs (13 to 28 atoms): 31 to 2,044 s each on 16 vCPUs (AMD EPYC, Intel Xeon).", "relaxation of the lowest candidates by B3LYP-D4 in C-PCM water, in PySCF, 2 runs (15 to 28 atoms): 80 to 419 s each on 8 vCPUs (AMD EPYC).", "vibrations by B3LYP-D4 in C-PCM water, in PySCF, 3 runs (13 to 28 atoms): 180 to 659 s each on 16 vCPUs (AMD EPYC, Intel Xeon).", "search by a learned potential (OrbMol-v2) plus a model of solvation, 2 runs (3 to 5 atoms): 10 to 15 s each on 4 vCPUs (AMD EPYC).", "relaxation of the lowest candidates by B3LYP-D4 in C-PCM water, in PySCF, 3 runs (3 to 13 atoms): 17 to 264 s each on 4 vCPUs (AMD EPYC).", "vibrations by B3LYP-D4 in C-PCM water, in PySCF, 2 runs (3 to 5 atoms): 7 to 17 s each on 4 vCPUs (AMD EPYC).", "def2-TZVPD single points in PySCF, in four functionals in SMD water, and in ωB97M-V also in C-PCM and a vacuum, 5 runs (43 atoms): 1,043 to 1,237 s each on 16 vCPUs (AMD EPYC, Intel Xeon).", "def2-TZVPD single points in PySCF, in four functionals in SMD water, and in ωB97M-V also in C-PCM and a vacuum, 5 runs (3 to 28 atoms): 18 to 758 s each on 4 vCPUs (AMD EPYC)."]}